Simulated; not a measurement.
{"property": "hyperfine couplings of a paramagnetic defect, as ESR and ENDOR would see them", "host": "β-Ga₂O₃", "formula": "Ga2O3", "defect": "Tc on a site of Ga", "symbol": "Tc_Ga", "charge": 2, "spin_S": "1", "lies_on": "site 2 of Ga's 2 kinds (6 O at a mean 2.00 Å in the crystal)", "method": "Every coupling is calculated by DFT, and not measured, in the plane-wave PAW program VASP 6.6.1 (a patched build), with the tensors as in Szász, Hornos, Marsman and Gali (Phys. Rev. B 88, 075202). Each is under its method's name: the screened hybrid HSE06; DD-PBE0, an unscreened hybrid with a share of 1/ε∞ = 0.265 of exact exchange (with ε∞ from r²SCAN in our DFT code); the meta-GGA r²SCAN; or the GGA PBEsol. With less exact exchange a trapped carrier tends to spread further. The cell has 170 sites, on r²SCAN's lattice from our DFT code, with the Γ point alone, a cutoff of 405 eV and the PAW files Ga_d_GW, O and Tc_sv_GW. The starting structure and the spin came from an earlier search over sites, shapes and spins, in r²SCAN and HSE06 in our DFT code. HSE06 relaxed it at that spin, aiming at forces under 0.05 eV/Å. Each method was then made self-consistent at that one structure and spin, from HSE06's orbitals. The contact term includes VASP's perturbative term for the core's polarisation at O and Tc, which VASP finds with a GGA's potential in every method. It leaves out the frozen core's polarisation at Ga. No zero-field splitting is given, since this method can't give one for spins on heavier atoms or on separate anions. The calculation is scalar-relativistic, with no spin–orbit coupling, and so has no g shift and no orbital term. It has no vibrations either. Nuclear spins, moments and abundances are from EasySpin's table, after Stone (IAEA INDC(NDS)-0658 and 0650).", "lab_check": "For transition-metal guests' own nuclei, the method missed its check against 28 measured couplings: HSE06's median error in a coupling's size was 39%, with 8 within 30%. DD-PBE0's was 39%, r²SCAN's 51% and PBEsol's 48%. Even the 16 d³ and d⁵ ions of V to Fe, which have little orbital moment, were all too small in size in HSE06, by 30 to 57%. The 5 d⁷ and d⁸ ions of Co, Ni and Cu, whose orbital term is left out, were all too large, by 15 to 216%. For nuclei other than transition-metal guests' own, the method passed its check against 73 measured couplings of 45 centres: HSE06's median error in a coupling's size was 7%, with 65 within 30%. DD-PBE0's was 7%, r²SCAN's 10% and PBEsol's 19%. HSE06's median error in 16 measured quadrupole couplings' sizes was 8%, and 58 of 71 centres had the point group of their source's model. Signs weren't checked, and many of the measured values were read from abstracts or from others' tables. Another 8 measured centres have no finished calculation.", "known_error": "In tests in HSE06 on a few centres, the largest coupling of the atom with the most spin changed by up to 7% in a cell twice as large (5 centres, in SiC, AlN, Si₃N₄ and HfO₂), by up to 3% with a higher cutoff and finer grids (9 centres), and by under 1% when relaxed further (10). In the first two of those tests, weaker couplings changed by up to 11% and 6%. All of those were at the Γ point. For five more centres in smaller cells of InGaZnO₄, In₂O₃ and ZnO, three of them at a mean-value point, the higher cutoff and finer grids changed none by over 4%. In narrower gaps the spin reaches further, and the errors are larger: for Se⁺ in Si, in PBEsol, 512 sites on a mesh changed the nearest Si's coupling by about 20%, and a weaker one by over a factor of two. Each PAW file was tested on a few small radicals or free ions, against all-electron X2C in PySCF in the same functional, with the coupling's operator by our own code. Each isotope below has VASP's error in a for the worst test with s-like spin, and for the worst with pure p or d spin, whose a comes from polarisation alone, where there was such a test. Those errors are percentages of the all-electron HSE06 value, and a positive one lies on the side away from zero. With p or d spin, much of r²SCAN's and PBEsol's difference from HSE06 in a is this error in the core's treatment, so b and the atoms' spins compare the functionals more fairly. The field gradients weren't tested in that way. Quadrupole couplings of B, Zn, Ga, Ge and In may be somewhat off. Searching 47 defects again, with three times the random moves, found a state that was over 0.1 eV lower at 5 of their 154 stable charges (3%), all in oxides.", "definitions": "Couplings are for H = S·A·I, with the state's whole spin S, and include the sign of the isotope's magnetic moment. The isotropic part a is the contact term. The axial part b is half of the dipolar principal value of largest size, so an axial tensor has a + 2b along its axis and a − b across it. At g = 2, 28.0 MHz splits a line by 1 mT. Vzz is the electric field gradient's principal value of largest size, and η is |Vxx − Vyy|/|Vzz|. In the methods other than HSE06, b and Vzz are from the principal values whose axes lie nearest to HSE06's. An atom's spin is the net spin, in electrons, of all the space that is nearer to it than to any other atom, so a vacancy's is shared among its neighbours. The parts by angular momentum are those within its PAW sphere, which misses much of a diffuse orbital and can take in some of a neighbour's. Places are in Å from the defect's middle. They and the axes are in the Cartesian frame of the primitive cell below. A small v is a vacancy.", "notes": ["Spin lies in the d shell of Tc. Except in high-spin d⁵ and octahedral d³, the missing orbital term can change its couplings by up to a factor of three, or even their sign."], "structure_in_HSE06": {"in_words": "One Tc lies on a 6-fold site of Ga, with 6 O at 1.84 to 2.05 Å.", "atoms_as_element_x_y_z_spin": ["Tc 0.00 0.00 0.00 1.59", "O 0.29 1.39 -1.17 0.03", "O -1.89 -0.04 -0.30 0.04", "O 0.31 -1.52 -1.18 0.13", "O 1.86 -0.01 0.61 0.03", "O -0.18 -1.48 1.37 0.03", "O -0.18 1.49 1.39 0.05"]}, "spin_on_all_atoms_by_element": {"HSE06": {"Ga": 0.05, "O": 0.35, "Tc": 1.59}, "DD-PBE0": {"Ga": 0.05, "O": 0.35, "Tc": 1.6}, "r²SCAN": {"Ga": 0.06, "O": 0.37, "Tc": 1.56}, "PBEsol": {"Ga": 0.08, "O": 0.47, "Tc": 1.45}}, "isotopes": {"⁹⁹Tc": {"I": "9/2", "γ/2π_MHz/T": 9.629, "Q_barn": -0.129, "natural_abundance_percent": 0.0, "tests_on_radicals": {"with pure d spin": {"all_electron_a_in_HSE06_MHz": -621, "VASP's_error_percent": {"HSE06": 1, "r²SCAN": 2, "PBEsol": 0}}}}, "⁶⁹Ga": {"I": "3/2", "γ/2π_MHz/T": 10.248, "Q_barn": 0.171, "natural_abundance_percent": 60.108, "tests_on_radicals": {"with s-like spin": {"all_electron_a_in_HSE06_MHz": 1783, "VASP's_error_percent": {"HSE06": -1, "r²SCAN": -3, "PBEsol": 0}}, "with pure p spin": {"all_electron_a_in_HSE06_MHz": -310, "VASP's_error_percent": {"HSE06": 22, "r²SCAN": 31, "PBEsol": 5}}, "VASP's_error_in_b_in_HSE06_percent": -2}}, "¹⁷O": {"I": "5/2", "γ/2π_MHz/T": -5.774, "Q_barn": -0.0256, "natural_abundance_percent": 0.038, "tests_on_radicals": {"with s-like spin": {"all_electron_a_in_HSE06_MHz": -275, "VASP's_error_percent": {"HSE06": 3, "r²SCAN": 15, "PBEsol": 6}}, "with pure p spin": {"all_electron_a_in_HSE06_MHz": -58.8, "VASP's_error_percent": {"HSE06": 5, "r²SCAN": 69, "PBEsol": 19}}, "VASP's_error_in_b_in_HSE06_percent": 2}}}, "about_the_shells": "No symmetry was imposed on the runs. The approximate point group has those of the crystal's operations that keep the nearby atoms within 0.07 Å (0.2 Å in a flexible network, if its bonds match), and the main spins and their couplings within 15%, in HSE06 or on a mesh if one was run. Spins and tensors are averaged over it, since the supercell and its k-point often have less symmetry than the defect. Where they split like nuclei by more than that, the group found is too low. A shell is the nuclei of one element that lie about as far from the defect's middle and whose principal values match within about 5% of the largest, by symmetry or by chance. Its values are their mean, and its place, neighbours and axis are those of one of them. Only the defect's own atoms, those with the most spin and the most strongly coupled are given, and none that lies nearly as close to the defect's image in the next cell. The values are for one frozen structure, whose spin can be gathered on fewer atoms than ESR finds. A real centre that hops or tunnels between like distortions shows their average, and one on another of the host's sites may differ.", "approximate_point_group": "C1", "shells": [{"nucleus": "⁹⁹Tc", "count": 1, "role": "the defect's own and the one with the most spin in HSE06", "place_Å": "0.00 0.00 0.00", "neighbours": "6 O at 1.84 to 2.05 Å", "spin_on_each_atom": {"HSE06": 1.594, "DD-PBE0": 1.599, "r²SCAN": 1.561, "PBEsol": 1.447}, "spin_in_its_sphere_in_HSE06": {"s": 0.007, "p": 0.005, "d": 1.545, "f": 0.002}, "isotropic_a_MHz": {"HSE06": -329, "DD-PBE0": -349, "r²SCAN": -323, "PBEsol": -219}, "core's_part_of_a_in_HSE06_MHz": -82.6, "axial_b_MHz": {"HSE06": 65.3, "DD-PBE0": 65.7, "r²SCAN": 57.9, "PBEsol": 59.4}, "principal_values_in_HSE06_MHz": [-398, -391, -198], "axis_of_b_in_HSE06": "-0.07 0.77 0.63", "quadrupole_coupling_eQVzz/h_MHz": {"HSE06": 37.4, "DD-PBE0": 37.7, "r²SCAN": 33.6, "PBEsol": 34.0}, "η_in_HSE06": 0.41}, {"nucleus": "⁶⁹Ga", "count": 1, "place_Å": "-0.02 3.13 0.08", "from_the_nearest_atom_with_the_most_spin_Å": 3.13, "neighbours": "6 O at 1.91 to 2.16 Å", "spin_on_each_atom": {"HSE06": 0.01, "DD-PBE0": 0.01, "r²SCAN": 0.012, "PBEsol": 0.015}, "spin_in_its_sphere_in_HSE06": {"s": 0.005, "p": 0.005, "d": 0.002}, "isotropic_a_MHz": {"HSE06": 44.2, "DD-PBE0": 43.3, "r²SCAN": 57.2, "PBEsol": 70.7}, "axial_b_MHz": {"HSE06": 2.07, "DD-PBE0": 2.07, "r²SCAN": 2.17, "PBEsol": 2.42}, "principal_values_in_HSE06_MHz": [48.4, 42.2, 42.0], "axis_of_b_in_HSE06": "-0.03 0.99 0.10", "quadrupole_coupling_eQVzz/h_MHz": {"HSE06": 20.9, "DD-PBE0": 21.1, "r²SCAN": 20.1, "PBEsol": 19.8}, "η_in_HSE06": 0.54}, {"nucleus": "⁶⁹Ga", "count": 1, "place_Å": "0.00 -3.14 0.00", "from_the_nearest_atom_with_the_most_spin_Å": 3.14, "neighbours": "6 O at 1.91 to 2.16 Å", "spin_on_each_atom": {"HSE06": 0.008, "DD-PBE0": 0.008, "r²SCAN": 0.01, "PBEsol": 0.012}, "spin_in_its_sphere_in_HSE06": {"s": 0.005, "p": 0.004, "d": 0.001}, "isotropic_a_MHz": {"HSE06": 42.3, "DD-PBE0": 41.5, "r²SCAN": 53.3, "PBEsol": 65.9}, "axial_b_MHz": {"HSE06": 1.89, "DD-PBE0": 1.88, "r²SCAN": 1.93, "PBEsol": 2.14}, "principal_values_in_HSE06_MHz": [46.1, 40.6, 40.3], "axis_of_b_in_HSE06": "0.01 1.00 -0.04", "quadrupole_coupling_eQVzz/h_MHz": {"HSE06": 14.0, "DD-PBE0": 14.1, "r²SCAN": 13.4, "PBEsol": 13.2}, "η_in_HSE06": 0.83}, {"nucleus": "⁶⁹Ga", "count": 1, "place_Å": "1.77 1.53 2.13", "from_the_nearest_atom_with_the_most_spin_Å": 3.17, "neighbours": "6 O at 1.91 to 2.18 Å", "spin_on_each_atom": {"HSE06": 0.006, "DD-PBE0": 0.006, "r²SCAN": 0.007, "PBEsol": 0.009}, "spin_in_its_sphere_in_HSE06": {"s": 0.003, "p": 0.003, "d": 0.001}, "isotropic_a_MHz": {"HSE06": 29.7, "DD-PBE0": 29.2, "r²SCAN": 38.5, "PBEsol": 48.1}, "axial_b_MHz": {"HSE06": 1.5, "DD-PBE0": 1.5, "r²SCAN": 1.55, "PBEsol": 1.68}, "principal_values_in_HSE06_MHz": [32.7, 28.3, 28.1], "axis_of_b_in_HSE06": "0.53 0.44 0.73", "quadrupole_coupling_eQVzz/h_MHz": {"HSE06": 12.9, "DD-PBE0": 13.0, "r²SCAN": 12.4, "PBEsol": 12.1}, "η_in_HSE06": 0.69}, {"nucleus": "⁶⁹Ga", "count": 1, "place_Å": "-0.13 1.48 -3.06", "from_the_nearest_atom_with_the_most_spin_Å": 3.4, "neighbours": "4 O at 1.81 to 1.93 Å", "spin_on_each_atom": {"HSE06": 0.007, "DD-PBE0": 0.007, "r²SCAN": 0.009, "PBEsol": 0.01}, "spin_in_its_sphere_in_HSE06": {"s": 0.003, "p": 0.006, "d": 0.001}, "isotropic_a_MHz": {"HSE06": 25.1, "DD-PBE0": 24.6, "r²SCAN": 32.0, "PBEsol": 35.6}, "axial_b_MHz": {"HSE06": 2.16, "DD-PBE0": 2.14, "r²SCAN": 2.33, "PBEsol": 2.62}, "principal_values_in_HSE06_MHz": [29.4, 23.0, 22.8], "axis_of_b_in_HSE06": "0.32 -0.18 0.93", "quadrupole_coupling_eQVzz/h_MHz": {"HSE06": 36.5, "DD-PBE0": 36.7, "r²SCAN": 34.8, "PBEsol": 34.1}, "η_in_HSE06": 0.14}, {"nucleus": "⁶⁹Ga", "count": 1, "place_Å": "-0.12 -1.56 -3.00", "from_the_nearest_atom_with_the_most_spin_Å": 3.39, "neighbours": "4 O at 1.82 to 1.87 Å", "spin_on_each_atom": {"HSE06": 0.006, "DD-PBE0": 0.006, "r²SCAN": 0.007, "PBEsol": 0.009}, "spin_in_its_sphere_in_HSE06": {"s": 0.002, "p": 0.004, "d": 0.002}, "isotropic_a_MHz": {"HSE06": 20.2, "DD-PBE0": 19.8, "r²SCAN": 25.8, "PBEsol": 30.7}, "axial_b_MHz": {"HSE06": 1.97, "DD-PBE0": 1.96, "r²SCAN": 2.08, "PBEsol": 2.28}, "principal_values_in_HSE06_MHz": [24.2, 18.4, 18.1], "axis_of_b_in_HSE06": "0.17 0.12 0.98", "quadrupole_coupling_eQVzz/h_MHz": {"HSE06": 21.1, "DD-PBE0": 21.2, "r²SCAN": 20.4, "PBEsol": 20.4}, "η_in_HSE06": 0.03}, {"nucleus": "¹⁷O", "count": 1, "place_Å": "0.31 -1.52 -1.18", "from_the_nearest_atom_with_the_most_spin_Å": 1.95, "neighbours": "2 Ga at 1.87 to 2.02 Å and 1 Tc at 1.95 Å", "spin_on_each_atom": {"HSE06": 0.135, "DD-PBE0": 0.134, "r²SCAN": 0.143, "PBEsol": 0.155}, "spin_in_its_sphere_in_HSE06": {"s": 0.002, "p": 0.091}, "isotropic_a_MHz": {"HSE06": -5.73, "DD-PBE0": -5.8, "r²SCAN": -11.0, "PBEsol": -3.41}, "core's_part_of_a_in_HSE06_MHz": 8.06, "axial_b_MHz": {"HSE06": -6.89, "DD-PBE0": -6.83, "r²SCAN": -6.71, "PBEsol": -7.24}, "principal_values_in_HSE06_MHz": [-19.5, 6.19, -3.87], "axis_of_b_in_HSE06": "0.99 0.16 0.02", "quadrupole_coupling_eQVzz/h_MHz": {"HSE06": 4.78, "DD-PBE0": 4.79, "r²SCAN": 4.55, "PBEsol": 4.3}, "η_in_HSE06": 0.52}, {"nucleus": "⁶⁹Ga", "count": 1, "place_Å": "-2.94 -1.60 -0.63", "from_the_nearest_atom_with_the_most_spin_Å": 3.41, "neighbours": "4 O at 1.81 to 1.91 Å", "spin_on_each_atom": {"HSE06": 0.005, "DD-PBE0": 0.005, "r²SCAN": 0.006, "PBEsol": 0.007}, "spin_in_its_sphere_in_HSE06": {"s": 0.001, "p": 0.004, "d": 0.001}, "isotropic_a_MHz": {"HSE06": 12.6, "DD-PBE0": 12.2, "r²SCAN": 17.7, "PBEsol": 21.7}, "axial_b_MHz": {"HSE06": 1.68, "DD-PBE0": 1.67, "r²SCAN": 1.81, "PBEsol": 1.97}, "principal_values_in_HSE06_MHz": [16.0, 11.0, 10.9], "axis_of_b_in_HSE06": "0.70 0.71 0.09", "quadrupole_coupling_eQVzz/h_MHz": {"HSE06": 31.8, "DD-PBE0": 31.9, "r²SCAN": 30.6, "PBEsol": 30.3}, "η_in_HSE06": 0.82}], "agreement_between_methods": {"about": "Each is against HSE06. The overlap is 1 − Σ|s − s′|/Σ(|s| + |s′|) over all atoms, and is 1 where their spins are the same. The counts and the mean are over the shells above that have a principal value of 5 MHz or more in HSE06, and the mean is of the changes' sizes, in the principal value whose axis lies nearest to that of HSE06's largest. DD-PBE0 has nearly HSE06's share of exact exchange in this host, so their agreement is little test.", "DD-PBE0": {"overlap_of_the_atoms'_spins": 1.0, "shells_with_the_same_sign_of_a": "8 of 8", "same_strongest_shell": true, "mean_change_in_the_largest_principal_value_percent": 2}, "r²SCAN": {"overlap_of_the_atoms'_spins": 0.98, "shells_with_the_same_sign_of_a": "8 of 8", "same_strongest_shell": true, "mean_change_in_the_largest_principal_value_percent": 24}, "PBEsol": {"overlap_of_the_atoms'_spins": 0.93, "shells_with_the_same_sign_of_a": "8 of 8", "same_strongest_shell": true, "mean_change_in_the_largest_principal_value_percent": 44}}, "host_crystal": {"space_group": "C2/m", "primitive_cell_Å": ["0.0000 3.0398 0.0000", "-1.3888 0.0000 5.6410", "6.1283 -1.5199 0.0022"], "supercell_matrix": [[-2, -2, -1], [-4, 1, 0], [1, -1, -2]], "nearest_image_Å": 12.6}, "run_times": ["a rough start in PBEsol or PBEsol+U, an HSE06 relaxation, and the couplings in HSE06 and then in the three other methods, in VASP (170 atoms): 9,582 s on 32 vCPUs (AMD EPYC)."]}